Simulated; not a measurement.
{"property": "capture of carriers at a defect's level", "host": "rutile GeO₂", "formula": "GeO2", "space_group": "P4_2/mnm", "defect": "Os on a site of Ge", "symbol": "Os_Ge", "level": "(+1/0)", "series": ["Capture at the levels of Os_Ge in rutile GeO₂", "Capture at the (+1/0) level of Os_Ge in rutile GeO₂, alone and with a neighbouring defect", "Capture at the (+1/0) level of defects on a site of Ge in rutile GeO₂", "Capture at the (+1/0) level of Os on a cation's site, in several hosts"], "method": "Every value is calculated by DFT, and not measured, in our plane-wave PAW DFT code. Each is under its method's name: the screened hybrid HSE06; DD-r²SCAN, which is r²SCAN with a share of 1/ε∞ = 0.249 of unscreened exact exchange; the middle-range hybrid HISS; or plain r²SCAN, whose gap is too narrow. The cell has 144 sites, on r²SCAN's lattice, with one mean-value k-point and smooth cutoffs centred on 510 eV (HSE06 and HISS) and 540 eV (DD-r²SCAN and r²SCAN). Each charge's start came from a search of many sites, shapes and spins in r²SCAN and HSE06. HSE06 relaxed those starts. To find two states that a downhill path joins, one charge's structure is then given the other charge and relaxed. Each method relaxed both states at those spins, and followed each along the line through the minima, with closed shells kept unpolarised. Lower electronic states were searched for at both minima's structures, and not at the other points. The points take a looser SCF tolerance than the default, which moved a test's energy by under 0.2 meV. Where the carrier leaves its orbital on the defect, the difference of the two curves is extended as a straight line. Levels have Kumagai and Oba's correction (Phys. Rev. B 89, 195205), and count from that method's own band edges. The ions beyond the cell are added, as a second vibration that a point charge displaces, to the relaxation energies, Huang–Rhys factors, light, barriers and cross-sections. Cross-sections follow Alkauskas, Yan and Van de Walle (Phys. Rev. B 90, 075202), on each method's anharmonic curves. All take HSE06's electron–phonon coupling with the bands within 26 meV of the edge, uncorrected for the cell's charge, and a point charge's Sommerfeld factor at HSE06's harmonic mean mass. That analysis is by our own code. There is no spin–orbit coupling, dispersion term, vibrational entropy or narrowing of the gap by vibrations.", "lab_check": {"result": "This kind missed most of the marks that were set before it was compared with measurements. Only its levels passed. The figures are HSE06's, mostly for Si, Ge and GaN, and no gate oxide or silicon nitride was checked.", "levels": "Passed in HSE06 and DD-r²SCAN, and missed in the other two. 55 of 57 were found, and missed by 0.13 eV on average (10% of the gap), and by up to 0.67. DD-r²SCAN's missed by 0.13, HISS's by 0.18 and r²SCAN's by 0.28. Differences within a host missed by 0.14 eV, which is 90% of their mean size, though those over 0.2 eV had the right sign in 93% of pairs. The only three in oxides (Ga₂O₃ and ZnO) were all about 0.4 eV too shallow (34 to 71% of their depth). HSE06's gaps of GaN and AlN are 8% too narrow, and the other hybrids' 5 to 16% too wide. Oxides' gaps may be further off.", "relaxation_energies": "Missed. 20 were too large by 0.17 eV on average (53% of the measured mean), as an offset and not a factor, and the other hybrids' were larger still. In GaN about 0.07 eV of that comes from how the measured ones are defined. Changes within a host were good to 28%, and those over 0.1 eV had the right sign in 96% of pairs. Ten phonon energies were 37% too low, largely as they leave out the ions beyond the cell.", "light": "Missed. All 16 energies were too low, by 0.45 eV on average (17%; DD-r²SCAN's missed by 12% and HISS's by 11%) and by up to 1.3 in ZnO, though changes over 0.2 eV within a host all had the right sign. Ten widths in GaN were within 11% on average, but their order was unreliable.", "cross_sections": "Missed badly. 30 of 44 got a value. The 16 that release under three times their relaxation energy were off by a median factor of 10, and by up to 10⁵. The other 14 were off by a median factor of about 6,000, and by up to 10¹⁰ or more, nearly all too low, as were all 7 at attractive centres.", "barriers": "Missed. The cross-sections' own had a value for only 11, which missed by 0.02 eV on average, or as much as their size. Of the 16 classical barriers on the curves, 8 were under 0.1 eV, and the rest were 0.12 to 2.3 eV. So a high barrier or a small cross-section here doesn't show that the real capture is slow."}, "known_error": "A random sample, of 69 levels of 25 defects, was repeated in HSE06 in a cell about twice as large, at one k-point. In gaps over 2 eV the levels moved by 0.3% of the gap on average, the relaxation energies by 1.5% of their mean and the barriers by 5% of theirs. In narrower gaps those were 1.3%, 7% and 27%, the last mostly in a few cases. Cross-sections typically moved under twofold, but at worst by over 10⁵ (in Ge). By the later, fuller set of those repeats, about one in nine distances between the minima, and one in seven Huang–Rhys factors, moved by 10% or more. Searching 26 crossings in all coordinates changed their barriers by about 20% of their mean, and lowered 5 by over 0.1 eV. In a small cell, VASP's HSE06 repeated 172 sums of the two relaxation energies to 0.3% of their mean in the wider gaps, and to 0.5% in the narrower. In one more it ended in another electronic state, and was 55% higher. A barrier that rests on an extended curve is rough. Searching 47 defects again, with three times the random moves, found a state that was over 0.1 eV lower at 5 of their 154 stable charges (3%), all in oxides.", "definitions": "Q is the mass-weighted distance along the straight line from the higher charge's minimum (x = 0) to the lower's (x = 1). A charge's relaxation energy is its energy at the other's structure above its own minimum. Its phonon energy is from the cell's curvature along Q about that minimum, and its Huang–Rhys factor counts the phonons in its relaxation. A barrier on the curves is the least classical energy at which the two states meet, with the carrier at its band's edge. Tunnelling or a crossing off the line can make a real activation energy far lower, and a repulsive centre's field adds to it. Marcus's is (released − λ)²/4λ, for the mean relaxation energy λ, where the two are within twofold. A capture is inverted if it releases more than the final charge's relaxation energy. Light's energies are vertical ones, between the level and that band's edge. They're given where they lie in the gap and both charges keep the carrier on the defect, and don't show that it glows. A width is at half height, for a Gaussian. It takes one vibration along the line for all those in the cell, and so is narrower than they would give wherever soft and stiff ones both take part. A cross-section is for direct capture by many phonons alone, into one final structure, and is the coefficient over √(3kT/m), with the density-of-states mass. It leaves out capture through excited or hydrogen-like states, other vibrations, Auger capture and light, so a real one can be far larger. The carrier is taken to be in its band, though many oxides trap holes by themselves. A host's atom between the sites, with an empty site beside it, has sometimes just swung aside by about 1 Å, with its bonds whole. A small v is a vacancy.", "notes_with_values_in_HSE06_unless_they_name_another_method": ["Some of these results are doubtful; see the notes after them."], "band_gap_eV": {"HSE06": 3.77, "DD-r²SCAN": 5.0, "HISS": 5.04, "r²SCAN": 2.5}, "level_above_valence_band_eV": {"HSE06": 1.69, "DD-r²SCAN": 2.27, "HISS": 2.19, "r²SCAN": 0.96}, "distance_between_the_minima_u½Å": {"HSE06": 0.96, "DD-r²SCAN": 0.99, "HISS": 1.0, "r²SCAN": 0.91}, "longest_move_of_an_atom_Å": {"HSE06": 0.05, "DD-r²SCAN": 0.05, "HISS": 0.05, "r²SCAN": 0.04}, "part_of_each_relaxation_energy_from_ions_beyond_the_cell_eV": 0.32, "states": [{"charge": 1, "net_spin_μB": 3, "structure_in_HSE06": "One Os lies on a 6-fold site of Ge, with 6 O at 1.93 to 1.94 Å.", "relaxation_energy_eV": {"HSE06": 0.71, "DD-r²SCAN": 0.75, "HISS": 0.78, "r²SCAN": 0.66}, "phonon_energy_meV": {"HSE06": 59, "DD-r²SCAN": 61, "HISS": 62, "r²SCAN": 58}, "Huang_Rhys_factor": {"HSE06": 10.0, "DD-r²SCAN": 11.0, "HISS": 11.0, "r²SCAN": 9.4}}, {"charge": 0, "net_spin_μB": 2, "structure_in_HSE06": "One Os lies on a 6-fold site of Ge, with 6 O at 1.95 to 1.97 Å.", "relaxation_energy_eV": {"HSE06": 0.72, "DD-r²SCAN": 0.76, "HISS": 0.79, "r²SCAN": 0.66}, "phonon_energy_meV": {"HSE06": 60, "DD-r²SCAN": 61, "HISS": 62, "r²SCAN": 58}, "Huang_Rhys_factor": {"HSE06": 10.0, "DD-r²SCAN": 11.0, "HISS": 11.0, "r²SCAN": 9.3}}], "electron_capture": {"reaction": "Os_Ge(+1) + e⁻ → Os_Ge(0)", "centre": "attractive", "energy_released_eV": {"HSE06": 2.08, "DD-r²SCAN": 2.73, "HISS": 2.85, "r²SCAN": 1.54}, "Marcus's_barrier_eV": {"HSE06": 0.66, "DD-r²SCAN": 1.29, "HISS": 1.35, "r²SCAN": 0.29}, "emitted_light_eV": {"HSE06": 1.37, "DD-r²SCAN": 1.97, "HISS": 2.06, "r²SCAN": 0.88}, "its_width_at_0_K_eV": {"HSE06": 0.54, "DD-r²SCAN": 0.56, "HISS": 0.57, "r²SCAN": 0.52}, "absorbed_light_that_frees_the_carrier_eV": {"HSE06": 2.8, "DD-r²SCAN": 3.48, "HISS": 3.63, "r²SCAN": 2.2}, "doubts_on_the_cross_section": "An attractive centre often captures much faster through its hydrogen-like states.", "direct_multiphonon_cross_section_at_300_K_cm²": {"HSE06": 3.9e-20, "DD-r²SCAN": 9.4e-24, "HISS": 4.3e-24, "r²SCAN": 8e-18}, "its_range_among_the_hybrids_in_decades": 4.0, "in_HSE06": {"coupling_eV_per_u½Å": 0.013, "coupling_taken_at": "Os_Ge(0)", "Sommerfeld_factor_at_300_K": 6.5, "coefficient_at_300_K_cm³_per_s": 8.8e-13, "cross_section_cm²": {"150 K": 3.9e-20, "450 K": 8e-20}, "its_activation_energy_near_300_K_eV": 0.03}}, "hole_capture": {"reaction": "Os_Ge(0) + h⁺ → Os_Ge(+1)", "centre": "neutral", "energy_released_eV": {"HSE06": 1.69, "DD-r²SCAN": 2.27, "HISS": 2.19, "r²SCAN": 0.96}, "barrier_on_the_curves_eV": {"r²SCAN": 0.04}, "Marcus's_barrier_eV": {"HSE06": 0.33, "DD-r²SCAN": 0.76, "HISS": 0.63, "r²SCAN": 0.03}, "emitted_light_eV": {"HSE06": 0.97, "DD-r²SCAN": 1.52, "HISS": 1.41, "r²SCAN": 0.3}, "its_width_at_0_K_eV": {"HSE06": 0.54, "DD-r²SCAN": 0.55, "HISS": 0.56}, "absorbed_light_that_frees_the_carrier_eV": {"HSE06": 2.4, "DD-r²SCAN": 3.03, "HISS": 2.98, "r²SCAN": 1.63}, "doubts_on_the_cross_section": "The coupling along the line is very weak, as it is where symmetry forbids it, so other vibrations, or a band just past the edge, may carry the capture.", "direct_multiphonon_cross_section_at_300_K_cm²": {"HSE06": 5.8e-23, "DD-r²SCAN": "under 1e-24", "HISS": "under 1e-24", "r²SCAN": 7.7e-21}, "in_HSE06": {"coupling_eV_per_u½Å": 0.0001, "coupling_taken_at": "Os_Ge(+1)", "Sommerfeld_factor_at_300_K": 1.0, "coefficient_at_300_K_cm³_per_s": 6e-16, "cross_section_cm²": {"150 K": 5.3e-23, "450 K": 9.3e-23}, "its_activation_energy_near_300_K_eV": 0.02}}, "agreement_between_methods": {"the_level_lies": {"in the gap's lower half": "HSE06, DD-r²SCAN, HISS and r²SCAN"}, "the_lower_barrier_on_the_curves_is": {"the hole's": "HSE06, DD-r²SCAN, HISS and r²SCAN"}, "the_electron's_capture_is": {"inverted": "HSE06, DD-r²SCAN, HISS and r²SCAN"}, "the_hole's_capture_is": {"inverted": "HSE06, DD-r²SCAN, HISS and r²SCAN"}, "range_of_λ_among_the_hybrids_as_percent_of_its_mean": 9}, "atoms_in_HSE06": {"orbital_that_takes_the_carrier": "By Löwdin's projections at x = 0.5 and one k-point, which can make like atoms differ, it has 79% on Os1 (mostly d), and 1% on the half of the atoms that is furthest from the defect.", "bonds_and_near_distances_that_change_most_Å_from_+1_to_0": ["Ge4–O1 1.948 → 1.894", "Ge3–O2 1.948 → 1.894", "Ge2–O3 1.947 → 1.894", "Ge1–O4 1.947 → 1.894", "O1–Os1 1.925 → 1.966", "O2–Os1 1.925 → 1.966"], "columns": "atom | place at x = 0, in Å from the defect's middle | move to x = 1, in Å | moments at x = 0 and 1, in μB | Bader charges likewise", "nearest_atoms": ["Os1 | 0.00 0.00 0.00 | 0.00 0.00 0.00 | 2.06 1.45 | 2.54 2.17", "O1 | 0.86 0.86 -1.49 | 0.01 0.01 -0.04 | 0.13 0.07 | -1.20 -1.23", "O2 | 0.86 0.86 1.49 | 0.01 0.01 0.04 | 0.13 0.07 | -1.20 -1.23", "O3 | -0.86 -0.86 -1.49 | -0.01 -0.01 -0.04 | 0.13 0.07 | -1.20 -1.23", "O4 | -0.86 -0.86 1.49 | -0.01 -0.01 0.04 | 0.13 0.07 | -1.20 -1.23", "Ge1 | -2.24 -2.24 1.44 | 0.03 0.03 0.00 | 0.01 0.00 | 2.64 2.63", "Ge2 | -2.24 -2.24 -1.44 | 0.03 0.03 0.00 | 0.01 0.00 | 2.64 2.63", "Ge3 | 2.24 2.24 1.44 | -0.03 -0.03 0.00 | 0.01 0.00 | 2.64 2.63", "Ge4 | 2.24 2.24 -1.44 | -0.03 -0.03 0.00 | 0.01 0.00 | 2.64 2.63"]}, "curves_in_HSE06": {"columns": "x | Q in u½Å | the cell's energy in eV above its own minimum, of Os_Ge(+1) | of Os_Ge(0). Brackets mark a point that the curve leaves out, as one charge's electrons are changing their state there or before it, and a dash one that wasn't obtained.", "points": ["-2.57 | -2.47 | 2.602 | 4.882", "-1.89 | -1.81 | 1.401 | 3.216", "-1.24 | -1.19 | 0.601 | 1.941", "-0.60 | -0.58 | 0.140 | 0.996", "0.00 | 0.00 | 0.000 | 0.392", "0.25 | 0.24 | 0.024 | 0.221", "0.50 | 0.48 | 0.098 | 0.098", "0.75 | 0.72 | 0.220 | 0.025", "1.00 | 0.96 | 0.390 | 0.000", "1.60 | 1.53 | 0.994 | 0.141", "2.23 | 2.14 | 1.935 | 0.602", "2.87 | 2.75 | 3.204 | 1.403", "3.53 | 3.39 | (4.385) | 2.603"]}, "host_crystal": {"primitive_cell_Å": ["0.0000 0.0000 2.8701", "4.4116 0.0000 0.0000", "0.0000 4.4116 0.0000"], "supercell_matrix": [[3, 0, 2], [-3, 2, 0], [-3, 0, 2]], "nearest_image_Å": 12.3, "means_over_directions_in_r²SCAN": {"optical_permittivity": 4.02, "static_permittivity": 13.1, "mean_longitudinal_optical_phonon_meV": 91}, "masses_of_one_band_and_valley_in_HSE06": {"electron": {"density_of_states": 0.27, "harmonic_mean": 0.27}, "hole": {"density_of_states": 1.3, "harmonic_mean": 1.3}}}, "notes_on_the_results": {"notes_with_values_in_HSE06_unless_they_name_another_method": ["In the search for starts Os_Ge(+1) had another spin within 0.1 eV, so its spin is undecided.", "In r²SCAN the search's lowest Os_Ge(+1) had a net spin of 1 μB, but that method's values here are at HSE06's spin."]}, "run_times": ["HSE06 relaxation and search for lower electronic states in our DFT code, 3 runs (144 atoms): 27 to 29 s each on one H100.", "HSE06 in our DFT code: both charges' relaxations, the points of both curves, and the searches for lower electronic states (144 atoms): 190 s on one H100.", "HSE06 relaxation of the perfect supercell, and band edges in the primitive cell, in our DFT code (144 atoms): 15 s on one H100.", "HSE06 electron–phonon couplings with the band edges in our DFT code (144 atoms): 131 s on one H100.", "DD-r²SCAN in our DFT code: both charges' relaxations, the points of both curves, and the searches for lower electronic states (144 atoms): 255 s on one H100.", "DD-r²SCAN relaxation of the perfect supercell, and band edges in the primitive cell, in our DFT code (144 atoms): 16 s on one H100.", "HISS in our DFT code: both charges' relaxations, the points of both curves, and the searches for lower electronic states (144 atoms): 255 s on one H100.", "HISS relaxation of the perfect supercell, and band edges in the primitive cell, in our DFT code (144 atoms): 26 s on one H100.", "r²SCAN in our DFT code: both charges' relaxations, the points of both curves, and the searches for lower electronic states (144 atoms): 1,216 s on 32 vCPUs (AMD EPYC 9755).", "r²SCAN relaxation of the perfect supercell, and band edges in the primitive cell, in our DFT code (144 atoms): 33 s on 32 vCPUs (Intel Xeon)."]}